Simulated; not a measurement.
{"formula": "Mg3HgO4", "space_group": "Cmmm", "property": "point defect", "of": {"defect": "Li on Hg's site"}, "method": {"name": "HSE06 supercell at one k-point, with the atoms held where r²SCAN left them after a search in PBEsol, and corrected for its size", "program": "VASP 6.6.1, with our DFT code for the band gap and the permittivities, and pydefect 0.10.1 for the correction", "known_error": "Only two deep acceptors' levels were checked, which were 0.06 and 0.13 eV deeper than measured; it binds localised holes less deeply than our study in r²SCAN, by up to 2 eV in the widest gaps."}, "notes": ["Charges from +1 to −1 were calculated, in a supercell of 96 atoms whose images lie 10.8 Å apart. There, at one mean-value k-point, away from Γ, VASP relaxed ten defect structures with PBEsol, and then, with r²SCAN, the best at each charge that the defect held. A relaxation stops, often at its first step in the second functional, once it is predicted to gain under 4 meV more in the first or 8 meV in the second, and that gain is counted. One that runs out of steps may have up to 50 meV left. The size correction (after Kumagai and Oba) uses a static permittivity of 18 to 22 by axis.", "Only the nearest neighbours are listed, so longer bonds may be left out.", "The remaining notes are on the crystal's structure and ground state.", "The gap in r²SCAN is typically 20 to 30% too narrow, by our tests."], "caution": "Some of these results are doubtful; see the notes after them.", "values": {"host_band_gap_eV": 2.15, "stable_charges": [0, -1], "further_charges_may_be_stable": true, "transition_levels": [{"charges": "0/-1", "above_valence_band_eV": null, "below_conduction_band_eV": null}]}, "structure": {"cell": {"a": 6.297, "b": 8.805, "c": 3.1}, "sites": [["Mg", "2a", 0, 0, 0], ["Mg", "4f", 0.25, 0.25, 0.5], ["Hg", "2b", 0.5, 0, 0], ["O", "4h", 0.2184, 0, 0.5], ["O", "4i", 0, 0.2371, 0]], "relaxed_in": "r²SCAN", "starting_structure": "a guess, made by putting other elements into a known structure and scaling its cell"}, "ground_state": {"method": "r²SCAN", "program": "our DFT code", "energy_above_hull_meV_per_atom": 171, "magnetic_order": "none"}, "notes_on_the_results": {"notes": ["VASP then ran HSE06 on two of the defect's structures and on the perfect cell, with the atoms held. Those are the states that were stable in r²SCAN or might become so, and the hybrid hasn't tested any other charge. The valence-band top is the perfect cell's highest level, moved by r²SCAN's step from its k-point to the true top, and the gap of 2.1 eV is HSE06's by our DFT code. These values leave out spin–orbit coupling, which narrows the ground state's gap by 0.05 eV.", "As the Fermi level rises through the gap, the defect's charge goes from 0 to −1. (0/−1) isn't settled: at a charge of 0, the study in r²SCAN, with self-interaction taken out, traps its hole, and the hybrid binds it less than that study does, and by under 0.6 eV if at all, on a structure from that study. It isn't known whether the defect can turn positive.", "Counting from the valence-band top, the study from r²SCAN's energies, in the same gap, has (0/−1) at 0.64 eV. That study's energy at a charge of 0 isn't plain r²SCAN's, whose self-interaction tends to spread a carrier. The trapped hole's energy is taken from its orbital, as calculated in the same structure without that carrier.", "At a charge of −1, it has 6 O at 2.20 to 2.30 Å, where Hg had 6 O at 2.31 to 2.35 Å.", "With self-interaction taken out, the study in r²SCAN traps a hole 0.64 eV from the valence-band top, at a charge of 0. Methods can differ by half an eV or more on such a carrier, even on one structure.", "These further numbers aren't settled. A state at a charge of 0 isn't counted, since a carrier is bound less than in r²SCAN with its self-interaction taken out. If it is counted, then by HSE06's own states, at 0 and −1, (0/−1) lies 0.27 eV above the valence-band top.", "No starting structure put a second hole into the first one's distortion, so a state with two may lie lower than any here, which would deepen its level or add one."]}, "run_times": {"this_property": ["Our DFT code, r²SCAN single point (8 atoms, 120 k-points): 4 s on 4 vCPUs (AMD EPYC).", "Our DFT code, HSE06 single point with band energies (8 atoms, 225 k-points, bands at 4 k-points): 50 s on 16 vCPUs (AMD EPYC).", "Our DFT code, r²SCAN single point with band energies (8 atoms, 250 k-points, bands at 4 k-points): 4 s on 4 vCPUs (AMD EPYC).", "Our DFT code, r²SCAN DFPT Γ-point phonons, permittivity and Born charges with their ground state (8 atoms, 180 k-points, further k-points of its own for the field's response): 21 s on 16 vCPUs (AMD EPYC).", "pydefect, finite-size charge corrections, 15 runs: 2 to 3 s each on 4 vCPUs (AMD EPYC), summing to 33 s.", "Its runs, timed or not, include those on the perfect crystal, and the semilocal search for the defect's structures."]}}